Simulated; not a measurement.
{"formula": "Ta2Cr2C3", "space_group": "C2/m", "property": "vacancy", "of": {"defect": "C vacancy", "site": ["C", "4i", 0.2439, 0, 0.7455], "charge": 0}, "method": {"name": "r²SCAN supercell, relaxed in a fixed cell", "program": "dft", "known_error": "In 25 pure metals the vacancy's energy was 0.3 eV from the measured one on average and up to 1.1 eV off; no alloy or metallic compound was checked, and of magnetic compounds only two oxides, whose O vacancies were 0.3 and 0.9 eV too high."}, "notes": ["It is in an antiferromagnetic supercell of 70 atoms that repeats every 9.8 Å.", "In the compound the chemical potential of C is at most its element's, and wherever it is lower, the vacancy costs less by as much.", "An element's sites are numbered in the order in which the structure lists them.", "The values leave out spin–orbit coupling.", "The remaining notes are on the crystal's structure and ground state.", "r²SCAN can give a metal moments that are too large, or that the real one lacks, and can choose the wrong order."], "values": {"formation_energy_with_its_atom_put_in_its_element_eV": 1.71, "the_same_with_no_atom_moved_eV": 1.95, "element_as": "graphite (space group P6_3/mmc)", "change_of_net_moment_muB": 0.2}, "structure": {"cell": {"a": 10.331, "b": 3.061, "c": 5.143, "beta": 107.78}, "sites": [["Ta", "4i", 0.3868, 0, 0.1512], ["Cr", "4i", 0.1531, 0, 0.3461], ["C", "2a", 0, 0, 0], ["C", "4i", 0.2439, 0, 0.7455]], "relaxed_in": "r²SCAN", "starting_structure": "a calculated one from the Alexandria database"}, "ground_state": {"method": "r²SCAN", "program": "dft", "energy_above_hull_meV_per_atom": 0, "magnetic_order": "antiferromagnetic"}, "notes_on_the_results": {"notes": ["Of the sites that DFT relaxed, the cheapest is C2.", "Relaxing moves the nearest atoms: 3 Cr by between 0.08 Å inwards and 0.02 Å outwards; 3 Ta by 0.03 to 0.19 Å outwards.", "A learned potential (PET-OMat) gave DFT its first guesses, and found no other low minimum by pushing the atoms around this vacancy. Also relaxed: C1, at the same energy (its largest move is Cr's 0.09 Å)."]}, "run_times": {"this_property": ["The learned potential PET-OMat, relaxations of a supercell with a vacancy (69 atoms, 2 defect positions): 22 s on 16 vCPUs (AMD EPYC).", "r²SCAN relaxation in a fixed cell, 3 runs (3×3×3 k-mesh, spin-polarised): from 2.0 min (70 atoms, 4 steps) to 3.1 min (69 atoms, 5 steps) on 16 vCPUs (Intel Xeon), summing to 7.9 min.", "r²SCAN single point, 6 runs (spin-polarised): from 9 s (14 atoms, 135 k-points) to 7.9 min (69 atoms, 192 k-points) on 16 vCPUs (Intel Xeon), summing to 21 min.", "Together these used 7.9 vCPU-hours.", "Its runs, timed or not, include those on the perfect crystal, but not any shared ones behind its element's energy."]}}